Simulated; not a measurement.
{"formula": "Ca2NiZn3Ga4", "space_group": "P-4m2", "property": "Bader charges", "method": {"name": "r²SCAN, with Bader's analysis of the density", "program": "our DFT code", "known_error": "In our tests on over 100 crystals, our DFT code's and VASP's mean charges of an element differed by 0.01 e in the median, and by about 0.3 e at most, in perchlorates, where our DFT code's match a calculation with all the electrons."}, "notes": ["Sites are numbered by element in the order of the structure's list, and are given only where an element's atoms differ by 0.05 e or more.", "A Bader charge is not an oxidation state: in a salt it's usually smaller, and in an alloy it also counts how the atoms share the space.", "Our own script averages the atoms' charges, and gives any maximum of the density on a bond between two like atoms of a non-metal or metalloid to those atoms.", "Electrons between the atoms, as in an electride, count as an atom's unless the density has a maximum there."], "values": {"mean_charges_e": {"Ca": 1.4, "Ni": -0.5, "Zn": -0.33, "Ga": -0.33}, "charges_of_unlike_sites_e": {"Zn1": -0.17, "Zn2": -0.41, "Ga1": -0.25, "Ga2": -0.26, "Ga3": -0.4}, "mean_basin_volumes_Å3": {"Ca": 14.2, "Ni": 17.4, "Zn": 18.5, "Ga": 20.2}}, "structure": {"cell": {"a": 4.165, "c": 10.501}, "sites": [["Ca", "2g", 0, 0.5, 0.2412], ["Ni", "1a", 0, 0, 0], ["Zn", "1b", 0.5, 0.5, 0], ["Zn", "2g", 0, 0.5, 0.642], ["Ga", "1c", 0.5, 0.5, 0.5], ["Ga", "1d", 0, 0, 0.5], ["Ga", "2g", 0, 0.5, 0.8782]], "relaxed_in": "r²SCAN", "starting_structure": "a calculated one from the Alexandria database"}, "ground_state": {"method": "r²SCAN", "program": "our DFT code", "energy_above_hull_meV_per_atom": 69, "magnetic_order": "none"}, "run_times": {"this_property": ["Our DFT code, r²SCAN single point with Bader charges (10 atoms, 486 k-points): 25 s on 4 vCPUs (AMD EPYC)."]}}